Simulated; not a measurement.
{"formula": "Ba8Au5Ge", "space_group": "I-4", "property": "relaxed structure and formation energy", "method": {"name": "r²SCAN", "program": "dft", "known_error": "On alloys and other crystals with few anions or none in our tests, it missed measured formation enthalpies by 0.05 eV per atom and volumes by 1.5% on average. Its competing phases and elements may have used any of our builds. Put on one zero, their energies agreed within 0.13 meV per atom in nine of ten, but about one magnetic run in fifty ended in another state."}, "notes": ["A learned potential took the relaxation's first steps, and DFT finished it. No distortion of lower symmetry was looked for, except any that an order of spins or orbitals brings, so the crystal may be unstable against one.", "The values with spin–orbit coupling rest on a further run, with no atom moved. All the others leave it out.", "The hull is built from a list of measured and predicted phases of these elements, in the same method. Most of those were relaxed by a learned potential and then loosely by DFT, which in a few left the potential's cell as it was.", "In our tests the cohesive energies of 22 transition metals missed by 0.4 eV per atom on average, and a compound carries its elements' errors in proportion.", "The states at the Fermi level are averaged over about 0.1 eV.", "A label such as Ba1 counts that element's sites, in the structure's order.", "The formation energy is relative to bcc Ba, fcc Au and diamond Ge.", "Our list of phases has no other structure of this formula, so none was compared."], "values": {"formation_energy_eV_per_atom": -0.671, "energy_above_hull_meV_per_atom": 39, "cohesive_energy_eV_per_atom": 3.33, "band_gap_eV": 0.0, "states_at_fermi_level_per_eV_per_atom": 0.74, "unenhanced_sommerfeld_coefficient_mJ_per_K2_per_mol_of_atoms": 1.75, "density_g_per_cm3": 6.98, "volume_Å3_per_atom": 36.65, "magnetic_order": "none", "formation_energy_with_spin_orbit_eV_per_atom": -0.668, "band_gap_with_spin_orbit_eV": 0.0, "states_at_fermi_level_with_spin_orbit_per_eV_per_atom": 0.75, "dimensions_of_bonding": 3, "is_polar": false, "nearest_neighbours_Å": {"Ba–Au": 3.29, "Ba–Ge": 3.3}, "neighbours": {"Ba1": "5 Au at 3.29 to 3.82 Å, 1 Ge at 3.30 Å and 3 Ba (1 at 3.85, 1 at 3.96 and 1 at 4.06 Å)", "Ba2": "5 Au at 3.30 to 3.82 Å, 1 Ge at 3.58 Å and 3 Ba (1 at 3.85, 1 at 3.91 and 1 at 4.06 Å)", "Au1": "8 Ba (4 at 3.31 and 4 at 3.69 Å)", "Au2": "8 Ba at 3.29 to 3.82 Å", "Ge": "8 Ba (4 at 3.30 and 4 at 3.58 Å)"}, "lowest_mixture_of_other_formulas": [{"formula": "BaAu", "space_group": "Pnma", "share_of_atoms": 0.429, "formation_energy_eV_per_atom": -0.789, "structure_is_from": "the Materials Project"}, {"formula": "Ba3Au2", "space_group": "R-3", "share_of_atoms": 0.357, "formation_energy_eV_per_atom": -0.657, "structure_is_from": "the Materials Project"}, {"formula": "Ba2Ge", "space_group": "Pnma", "share_of_atoms": 0.214, "formation_energy_eV_per_atom": -0.64, "structure_is_from": "the Materials Project"}], "energy_above_that_mixture_meV_per_atom": 39}, "structure": {"cell": {"a": 10.127, "c": 10.007}, "sites": [["Ba", "8g", 0.0622, 0.1856, 0.3111], ["Ba", "8g", 0.061, 0.3169, 0.9503], ["Au", "2a", 0, 0, 0], ["Au", "8g", 0.113, 0.2525, 0.6283], ["Ge", "2c", 0, 0.5, 0.25]], "relaxed_in": "r²SCAN", "before_relaxation": {"source": "a calculated one from the Alexandria database", "space_group": "I-4", "cell": {"a": 10.236, "c": 10.141}, "sites": [["Ba", "8g", 0.0614, 0.1864, 0.3109], ["Ba", "8g", 0.0619, 0.3163, 0.9483], ["Au", "2a", 0, 0, 0], ["Au", "8g", 0.1136, 0.2522, 0.6276], ["Ge", "2c", 0, 0.5, 0.25]]}}, "notes_on_the_results": {"notes": ["No lower state came from starting with parallel spins."]}, "run_times": {"relaxation_and_ground_state": ["The learned potential PET-MAD, first guess at the structure, which DFT may not use (14 atoms): 10 s on 4 vCPUs (AMD EPYC).", "r²SCAN single point, 2 runs (14 atoms): 18 s (4×4×4 k-mesh, light settings) and 23 s (3×3×3 k-mesh, spin-polarised) on 4 vCPUs.", "r²SCAN single point, 2 runs (14 atoms, 4×4×4 k-mesh, spin-polarised, light settings): 10 to 31 s each on 16 vCPUs.", "r²SCAN relaxation, 2 runs (14 atoms): 24 s (72 k-points, 6 steps) and 35 s (192 k-points, 2 steps) on 16 vCPUs.", "r²SCAN single point with band energies (14 atoms, 96 k-points, bands at 89 k-points): 37 s on 16 vCPUs (Intel Xeon).", "r²SCAN single point with density of states (14 atoms, 32 k-points, 256-point k-mesh for the density of states): 21 s on 16 vCPUs (Intel Xeon).", "r²SCAN+SOC single point with density of states (14 atoms, 32 k-points, 256-point k-mesh for the density of states): 74 s on 16 vCPUs (Intel Xeon).", "Together these used 65 vCPU-minutes."]}}